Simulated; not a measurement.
{"formula": "Hf7ZrO16", "space_group": "P-1", "property": "point defect", "of": {"defect": "Pm on Zr's site"}, "method": {"name": "r²SCAN supercell at one k-point, searched from several starting structures in PBEsol, corrected for its size, and set against HSE06's band edges, with the 4f electrons of Pm held in the core, as many as Pm³⁺ has", "program": "VASP 6.6.1, with our DFT code for the band edges and the permittivity, and pydefect 0.10.1 for the correction", "known_error": "This sort of defect wasn't checked systematically, but donors' levels deeper than 0.1 eV were 0.4 eV from measured ones on average, and anion vacancies' 0.6 eV; any level at which the 4f shell of Pm gains or loses an electron is missing, and so is any charge that needs one; formation energies were 0.5 eV off for Schottky and Frenkel pairs, nearly all in halides, and a like calculation of neutral oxygen vacancies was 0.8 eV off."}, "notes": ["Charges from +1 to −1 were calculated, in a supercell of 96 atoms whose images lie 10.2 Å apart. There, at one mean-value k-point, away from Γ, VASP relaxed ten defect structures with PBEsol, and then, with r²SCAN, the best at each charge that the defect held. A relaxation stops, often at its first step in the second functional, once it is predicted to gain under 4 meV more in the first or 8 meV in the second, and that gain is counted. One that runs out of steps may have up to 50 meV left. The size correction (after Kumagai and Oba) uses a static permittivity of 15 to 20 by axis.", "This Pm has no valence electron left to give once the defect's charge is −1, so at +1 the further holes are on the host's atoms. Only the nearest neighbours are listed, so longer bonds may be left out.", "The remaining notes are on the crystal's structure and ground state.", "The gap in r²SCAN is typically 20 to 30% too narrow, by our tests."], "caution": "Some of these results are doubtful; see the notes after them.", "values": {"stable_charges": null, "transition_levels": null, "formation_energy_with_fermi_level_at_valence_band_top_eV": null, "formation_energy_with_fermi_level_in_mid_gap_eV": null}, "structure": {"cell": {"a": 8.501, "b": 8.502, "c": 9.49, "alpha": 110.88, "beta": 108.04, "gamma": 104.81}, "sites": [["Hf", "2i", 0.1248, 0.1172, 0.284], ["Hf", "2i", 0.1249, 0.6171, 0.784], ["Hf", "2i", 0.1667, 0.4087, 0.0337], ["Hf", "2i", 0.166, 0.9085, 0.5341], ["Hf", "2i", 0.3331, 0.091, 0.9659], ["Hf", "2i", 0.3327, 0.59, 0.4655], ["Hf", "2i", 0.375, 0.3833, 0.7161], ["Zr", "2i", 0.3758, 0.8832, 0.2169], ["O", "2i", 0.0886, 0.1317, 0.887], ["O", "2i", 0.0887, 0.6315, 0.387], ["O", "2i", 0.1094, 0.6458, 0.0139], ["O", "2i", 0.1103, 0.1475, 0.5154], ["O", "2i", 0.1317, 0.345, 0.2349], ["O", "2i", 0.1318, 0.8452, 0.7348], ["O", "2i", 0.2442, 0.9525, 0.3635], ["O", "2i", 0.2447, 0.4518, 0.8629], ["O", "2i", 0.2551, 0.0494, 0.1371], ["O", "2i", 0.2552, 0.5479, 0.637], ["O", "2i", 0.3667, 0.1546, 0.7648], ["O", "2i", 0.3678, 0.6529, 0.2649], ["O", "2i", 0.3896, 0.3528, 0.4847], ["O", "2i", 0.3895, 0.8528, 0.9837], ["O", "2i", 0.4098, 0.8668, 0.612], ["O", "2i", 0.4113, 0.368, 0.1122]], "relaxed_in": "r²SCAN", "starting_structure": "an ordered model of a disordered alloy, made by putting other elements into a structure from the Materials Project or the Crystallography Open Database and relaxing it with the learned potential PET-OMat"}, "ground_state": {"method": "r²SCAN", "program": "our DFT code", "energy_above_hull_meV_per_atom": 0, "magnetic_order": "none"}, "notes_on_the_results": {"notes": ["The band edges are HSE06's, by our DFT code, 5.6 eV apart. Aligned by the mean electrostatic potential, HSE06's valence-band top lies 0.69 eV below r²SCAN's, and its conduction-band bottom 0.43 eV above r²SCAN's, whose gap is 4.46 eV with the supercell's settings. These values leave out spin–orbit coupling, which hardly changes the ground state's gap. Unless it is said below, a deep level stays put while those edges move, so its depth changes by that edge's shift.", "The defect's levels aren't settled, since at a charge of +1 a run didn't finish or didn't settle.", "The study goes on without counting those runs of the defect, so none of the numbers below is settled. As the Fermi level rises through the gap, the defect's charge goes from +1 to 0, then −1. (+1/0) isn't settled: it comes out 0.44 eV above the valence-band top and 5.15 eV below the conduction-band bottom, but would move towards the trapped hole's level by as much as that one is too deep. The crossing (+1/−1) doesn't depend on that, and lies 0.65 eV above the valence-band top. (0/−1) lies 0.86 eV above the valence-band top and 4.72 eV below the conduction-band bottom: its hole traps itself on a pair of O that were 2.45 Å apart. That comes from the closed shell's own orbital, counted from the band edge, which avoids the self-interaction that spreads such a carrier. This level moves with that edge, so HSE06's shift is no part of its depth. A missing state could only deepen the acceptor level.", "At a charge of −1, it has 7 O at 2.22 to 2.39 Å, where Zr had 7 O at 2.05 to 2.26 Å. At a charge of +1, it has 7 O at 2.22 to 2.40 Å, where Zr had 7 O at 2.05 to 2.26 Å, and one O atom has moved 1.4 Å off its site, and two O have formed a bond of 1.51 Å. At a charge of 0 the defect has the trapped hole. It is shared by two O, which close from 2.45 to 2.15 Å and hold 42% and 34% of its orbital.", "Formation energy, not settled: 0.32 eV with the Fermi level in mid-gap (1.82 eV at the valence-band top and −2.47 eV at the conduction-band bottom), under the conditions of growth that favour the defect most, with chemical potentials, counted from the elements at 0 K, of −7.92 eV for Pm and −9.03 eV for Zr, in equilibrium with O₂ gas at 1000 K and 1 bar, solid HfO₂ from the Materials Project, solid ZrO₂ from the Materials Project and solid Pm₂Hf₂O₇ (structure by analogy). Where the energy is below zero, the defect would form until it had moved the Fermi level.", "At a charge of 0 the defect can capture an electron from the conduction-band bottom, which frees 4.72 eV. Its luminescence isn't settled, since its levels aren't, so these numbers are only for information. The atoms then move, by 3.1 amu^½ Å in mass-weighted distance, and give 1.33 eV to phonons, so the emission peaks at 3.39 eV. Of that relaxation, 0.29 eV is the correction for the cell's size, mostly for the ions' polarisation beyond it. The motion and its forces are only those within the cell. By the forces that set off that motion, the phonons' mean energy is 65 meV, and so the Huang–Rhys factor is 20. That makes the band 0.69 eV wide at half its height in the cold, and 0.75 eV at 300 K. The two states' parabolas cross 2.2 eV up, which is the classical barrier to capture without light. Any error in HSE06's gap passes into these energies.", "At a charge of +1 at least one starting structure didn't settle, or rearranged the whole cell, and is left out. The 4f electrons of Pm are held in the core, so any band edge, level or trapping that they would bring is left out."]}, "run_times": {"this_property": ["Our DFT code, r²SCAN single point (48 atoms, 3×3×3 k-mesh): 46 s on 4 vCPUs (Intel Xeon 6975P-C).", "Our DFT code, HSE06 single point with band energies (48 atoms, 12 k-points, bands at 3 k-points): 4.9 min on 32 vCPUs (AMD EPYC).", "Our DFT code, r²SCAN single point with band energies (48 atoms, 36 k-points, bands at 4 k-points): 65 s on 4 vCPUs (Intel Xeon 6975P-C).", "Our DFT code, r²SCAN DFPT Γ-point phonons, permittivity and Born charges with their ground state (48 atoms, 3×3×3 k-mesh, further k-points of its own for the field's response): 13 s on one H100 GPU.", "pydefect, finite-size charge corrections, 17 runs: 2 to 3 s each on 4 vCPUs (Intel Xeon), summing to 37 s.", "Its runs, timed or not, include those on the perfect crystal, and any on an element, but not those behind its hull of competing phases."]}}